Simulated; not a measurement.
{"formula": "Cs2CoTiS4", "space_group": "Fddd", "property": "relaxed structure and formation energy", "method": {"name": "r²SCAN+rVV10", "program": "dft"}, "notes": ["A learned potential took the relaxation's first steps, and DFT finished it. No distortion of lower symmetry was looked for, except any that an order of spins or orbitals brings, so the crystal may be unstable against one.", "The hull is built from a list of measured and predicted phases of these elements, in the same method. Most of those were relaxed by a learned potential and then loosely by DFT, which in a few left the potential's cell as it was.", "In our tests the cohesive energies of 22 transition metals missed by 0.4 eV per atom on average, and a compound carries its elements' errors in proportion.", "Our list of phases has no other structure of this formula, so none was compared.", "Its gap is called direct or indirect in the zone of the magnetic cell, which is twice as large as the crystal's primitive cell and folds its bands.", "Without a U, the gap in r²SCAN+rVV10 of a compound with moments on an open d shell can be several times too narrow.", "r²SCAN+rVV10 can choose the wrong magnetic order, or give one to a crystal that really has none."], "values": {"formation_energy_eV_per_atom": -1.386, "energy_above_hull_meV_per_atom": 0, "cohesive_energy_eV_per_atom": 4.36, "band_gap_eV": 1.55, "gap_is_direct": true, "least_direct_gap_eV": 1.55, "density_g_per_cm3": 3.48, "volume_Å3_per_atom": 29.88, "magnetic_order": "antiferromagnetic", "kind_of_order_is_decided_in_this_method": true, "net_moment_μB_per_formula_unit": 0.0, "dimensions_of_bonding": 3, "is_polar": false, "nearest_neighbours_Å": {"Ti–S": 2.26, "Co–S": 2.28, "Cs–S": 3.59}, "neighbours": {"Cs": "8 S at 3.59 to 3.76 Å", "Co": "4 S at 2.28 Å and 2 Ti at 2.82 Å [CoS₄ tetrahedron, angles 103 to 114°]", "Ti": "4 S at 2.26 Å and 2 Co at 2.82 Å [TiS₄ tetrahedron, angles 104 to 113°]", "S": "1 Ti at 2.26 Å, 1 Co at 2.28 Å (Ti–S–Co 77°) and 4 Cs at 3.59 to 3.76 Å"}, "lowest_mixture_of_other_formulas": [{"formula": "Cs2TiS3", "space_group": "Cmcm", "share_of_atoms": 0.75, "formation_energy_eV_per_atom": -1.66, "structure_is_from": "the Materials Project"}, {"formula": "CoS", "space_group": "F-43m", "share_of_atoms": 0.25, "formation_energy_eV_per_atom": -0.494, "structure_is_from": "our own calculations"}], "energy_above_that_mixture_meV_per_atom": -18}, "structure": {"origin_choice": 2, "cell": {"a": 5.645, "b": 13.716, "c": 24.701}, "sites": [["Cs", "16g", 0.125, 0.125, 0.4492], ["Co", "8a", 0.125, 0.125, 0.125], ["Ti", "8b", 0.125, 0.125, 0.625], ["S", "32h", 0.1273, 0.2828, 0.3245]], "relaxed_in": "r²SCAN+rVV10", "before_relaxation": {"source": "a calculated one from the Alexandria database", "space_group": "Fddd", "origin_choice": 2, "cell": {"a": 5.636, "b": 14.21, "c": 25.535}, "sites": [["Cs", "16g", 0.125, 0.125, 0.4496], ["Co", "8a", 0.125, 0.125, 0.125], ["Ti", "8b", 0.125, 0.125, 0.625], ["S", "32h", 0.1242, 0.2852, 0.3261]]}}, "notes_on_the_results": {"notes": ["Through its 4 S, Co shares edges with 2 Ti. Through its 4 S, Ti shares edges with 2 Co. That count leaves out Cs.", "The formation energy is relative to bcc Cs, ferromagnetic fcc Co (lower in r²SCAN+rVV10 than its usual form), ω-Ti (lower in r²SCAN+rVV10 than its usual form) and orthorhombic S₈.", "The relaxed crystal is itself among the listed phases, one from Alexandria."], "on_the_method": {"known_error": "On compounds with a large volume per atom in our tests, it missed measured formation enthalpies by 0.06 eV per atom and volumes by 1.7% on average. Its competing phases and elements may have used any of our builds. Put on one zero, their energies agreed within 0.13 meV per atom in nine of ten, but about one magnetic run in fifty ended in another state."}}, "run_times": {"relaxation_and_ground_state": ["The learned potential PET-OMat, first guess at the structure, which DFT may not use (16 atoms): 9 s on 4 vCPUs (AMD EPYC).", "r²SCAN+rVV10 single point, 5 runs (16 atoms): from 16 s (20 k-points, light settings) to 31 s (20 k-points, spin-polarised, light settings) on 4 vCPUs (Intel Xeon), summing to 2.1 min.", "r²SCAN+rVV10 single point, 7 runs (spin-polarised): from 9 s (16 atoms, 80 k-points) to 2.4 min (32 atoms, 60 k-points) on 16 vCPUs (Intel Xeon), summing to 4.7 min.", "r²SCAN+rVV10 relaxation (16 atoms, 20 k-points, spin-polarised, 5 steps): 15 s on 16 vCPUs (AMD EPYC).", "r²SCAN+rVV10 single point with band energies, 2 runs (32 atoms, 60 k-points, spin-polarised): 3.4 min (bands at 46 k-points) and 5.0 min (bands at 82 k-points) on 16 vCPUs (Intel Xeon).", "Together these used 3.7 vCPU-hours."]}}